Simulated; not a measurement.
{"formula": "K2PbPuCl8", "space_group": "Pmmm", "property": "magnetic ground state among collinear orders", "method": {"name": "r²SCAN+rVV10", "program": "dft", "known_error": "On compounds of Ce, Yb and the actinides in our tests, it told rightly whether a magnet has a net moment or is an antiferromagnet in 29 of 41, and gave moments to 30 of 43 that have no magnetic order."}, "notes": ["The moments are spins alone, and a site's is that within a sphere whose radius is about 0.4 of its atom's shortest bond.", "A label such as Cl2 counts that element's sites, in the structure's order.", "The values with spin–orbit coupling rest on a further run, with no atom moved and the spins started along c. All the others leave it out. A small change in an actinide's spin doesn't show that the coupling matters little.", "A partly filled 5f shell has several states in r²SCAN, and a calculation can end in one that is up to 0.1 eV per atom above the lowest, with another gap and another ranking of the magnetic orders.", "The moments on plutonium are the spins alone, without the orbital moment, which opposes the spin and is usually as large or larger. The real moments on plutonium, and their order, may be quite different, or they may vanish.", "r²SCAN puts the filled 5f levels of plutonium too high and the empty ones too low, so the real gap may be much wider than r²SCAN's, as it was by 1.5 to 2 eV in our tests of three dioxides."], "caution": "Some of these results are doubtful; see the notes after them.", "structure": {"cell": {"a": 4.78, "b": 7.32, "c": 9.609}, "sites": [["K", "2q", 0, 0, 0.2478], ["Pb", "1f", 0.5, 0.5, 0], ["Pu", "1h", 0.5, 0.5, 0.5], ["Cl", "2m", 0, 0.2633, 0], ["Cl", "2n", 0, 0.291, 0.5], ["Cl", "4v", 0.5, 0.2741, 0.2786]], "relaxed_in": "r²SCAN+rVV10", "starting_structure": "a calculated one from the Alexandria database"}, "values": {"magnetic_order": "ferromagnetic", "kind_of_order_is_decided_in_this_method": false, "net_moment_μB_per_formula_unit": 4.0, "magnetisation_T": 0.14, "site_moments_μB": {"Pu": 3.98, "Cl2": -0.04, "Cl3": -0.03}, "with_spin_orbit": {"sizes_of_spin_moments_μB": {"Pu": 3.78}, "net_spin_moment_μB_per_formula_unit": 3.86}, "without_it_on_the_same_k_points": {"sizes_of_spin_moments_μB": {"Pu": 3.97}, "net_spin_moment_μB_per_formula_unit": 4.0}, "list_of_orders": [{"order": "spins opposed in none of the Pu–Pu pairs at 4.78 Å, all at 7.32 Å and none at 9.61 Å", "energy_meV_per_magnetic_atom": -0.1}, {"order": "parallel spins", "energy_meV_per_magnetic_atom": 0}, {"order": "spins opposed in all of the Pu–Pu pairs at 4.78 Å, all at 7.32 Å and all at 9.61 Å", "energy_meV_per_magnetic_atom": 1.6}, {"order": "spins opposed in all of the Pu–Pu pairs at 4.78 Å, none at 7.32 Å and all at 9.61 Å", "energy_meV_per_magnetic_atom": 1.6}]}, "ground_state": {"method": "r²SCAN+rVV10", "program": "dft", "energy_above_hull_meV_per_atom": 56}, "notes_on_the_results": {"notes": ["By their coarse meshes of k-points, the list's energies can be several meV off.", "The crystal's relaxation moved far from the starting structure.", "The crystal's relaxation began in space group P2/m with 12 atoms in the primitive cell, and ended within 0.03 Å of the higher symmetry of space group Pmmm.", "The magnetic order is undecided, since the lowest states are too close to rank with confidence. One of them has opposed spins and no net moment, and the values are for another.", "No state is clearly lower than this one, of those found from 13 collinear starts. The list's distances and energies, per Pu, are from rougher runs with fewer k-points, on the structure relaxed from parallel spins. With the two compared states relaxed and with the full k-points, the best other state lies 0.1 meV per Pu lower. That is so slight that parallel spins are shown by convention. In the rougher runs, an opposed order at +1.7 meV per Pu has a gap in r²SCAN+rVV10 that is 0.13 eV wider than parallel spins'. The list leaves out further states, from +1.7 up."]}}